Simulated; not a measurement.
{"material": "Si₀.₀₆₂₅Ge₀.₉₃₇₅/Si₀.₅Ge₀.₅ on Ge(001)", "family": "junctions of silicon, germanium and tin", "design": {"substrate": "Ge", "face": "001", "first": "Si0.0625Ge0.9375", "second": "Si0.5Ge0.5"}, "junction": "Si₀.₀₆₂₅Ge₀.₉₃₇₅/Si₀.₅Ge₀.₅ on Ge(001)", "substrate": "Ge", "face": "001", "method": "VASP. Each layer is strained to the substrate's lattice and relaxed in r²SCAN+rVV10. Its band edges are HSE06's, plus the shift that spin–orbit coupling gives the valence edge in r²SCAN. A superlattice of the two, relaxed in r²SCAN, lines them up. An alloy's conduction edge is the centre of its lowest unfolded valley. Its valence edge comes from the centre of its cell's three top levels, split again by the standard three-band formula, with its parents' calculated splitting under this strain and the cell's own strength of spin–orbit coupling.", "check_against_measurements": {"summary": "Against 19 measured junctions on (001), the barrier for holes missed by 0.10 eV on average, which passed narrowly. Most were measured by only one laboratory each, 17 have pure silicon as one side, and only three differ in tin, by up to 10%. The four barriers for electrons all join silicon to alloys with at most 35% germanium, so those in germanium-rich or tin alloys are unchecked, as are junctions of germanium with its tin alloys, the (110) face and the gaps.", "properties": {"barrier for holes": {"bar": "met", "least_change_taken_as_resolved": "0.2 eV"}, "barrier for electrons": {"bar": "missed, with only four measured junctions against the six needed, though those were 0.05 eV off on average", "least_change_taken_as_resolved": "0.2 eV"}}}, "limits": "The atoms are at rest and the interfaces abrupt. Each layer is taken as coherent and uniform, whether or not it could be grown so. This method's gaps are mostly too small, by up to about 0.3 eV in cubic III–V compounds, 0.5 in cubic II–VI ones and 0.9 in ZnO, so it can close a narrow gap that is really open. Against the centre of the top levels in cells of 256 atoms, in r²SCAN without spin–orbit coupling, an alloy's valence edge was mostly within 0.04 eV, but up to 0.12 too low in alloys of very unlike anions, whose highest, partly localised level lay up to 0.18 above it. The small cell also mixes the valleys, so the conduction edge can lie 0.3 eV above the cell's lowest level, and is then uncertain by about 0.1.", "definition": "A barrier is the step in energy that a carrier meets in passing from the first layer into the second, as the mean of the superlattice's two interfaces. For electrons it is the second layer's conduction edge less the first's, and for holes the first layer's valence edge less the second's.", "barriers_eV": {"HSE06": {"electrons": -0.341, "holes": 0.186}, "HSE06 with spin–orbit coupling": {"electrons": -0.341, "holes": 0.248}}, "alignment_as_calculated": "of type II, with electrons in the second layer and holes in the first, whose edges lie 0.42 eV apart", "first_layer": {"material": "Si0.0625Ge0.9375", "cell": "one special quasirandom structure of 32 atoms", "unstrained_a_by_Vegards_law_A": 5.637, "mean_strain_in_plane_percent": 0.23, "strain_along_growth_axis_percent": -0.19, "mean_tensile_stress_in_plane_GPa": 0.4, "mean_bond_lengths_A": {"Ge–Ge": 2.448, "Si–Ge": 2.409}, "band_gap_eV": {"HSE06": 0.842, "HSE06 with spin–orbit coupling": 0.76}, "HSE06_valleys_above_conduction_edge_eV": {"L": [0.0, 0.0, 0.0, 0.0], "Δ": [0.2, 0.2, 0.15], "Γ": [0.19], "X": [0.38, 0.34, 0.31]}, "splitting_of_top_two_valence_bands_from_its_parents_under_this_strain_eV": 0.021, "small_cells_own_highest_level_above_the_valence_edge_eV": 0.001, "structure_before_relaxing": {"cell_A": [[7.99, 0.0, 0.0], [0.0, 7.99, 0.0], [0.0, 0.0, 11.25]], "symbols": ["Ge", "Si", "Ge", "Ge", "Ge", "Ge", "Ge", "Ge", "Ge", "Ge", "Ge", "Ge", "Ge", "Ge", "Ge", "Ge", "Ge", "Ge", "Ge", "Ge", "Ge", "Ge", "Ge", "Si", "Ge", "Ge", "Ge", "Ge", "Ge", "Ge", "Ge", "Ge"], "positions_A": [[0.0, 0.0, 0.703], [1.998, 0.0, 2.109], [1.998, 1.998, 3.516], [0.0, 1.998, 4.922], [0.0, 0.0, 6.328], [1.998, 0.0, 7.734], [1.998, 1.998, 9.14], [0.0, 1.998, 10.547], [0.0, 3.995, 0.703], [1.998, 3.995, 2.109], [1.998, 5.993, 3.516], [0.0, 5.993, 4.922], [0.0, 3.995, 6.328], [1.998, 3.995, 7.734], [1.998, 5.993, 9.14], [0.0, 5.993, 10.547], [3.995, 0.0, 0.703], [5.993, 0.0, 2.109], [5.993, 1.998, 3.516], [3.995, 1.998, 4.922], [3.995, 0.0, 6.328], [5.993, 0.0, 7.734], [5.993, 1.998, 9.14], [3.995, 1.998, 10.547], [3.995, 3.995, 0.703], [5.993, 3.995, 2.109], [5.993, 5.993, 3.516], [3.995, 5.993, 4.922], [3.995, 3.995, 6.328], [5.993, 3.995, 7.734], [5.993, 5.993, 9.14], [3.995, 5.993, 10.547]]}, "structure_after_relaxing": {"cell_A": [[7.99, 0.0, 0.0], [0.0, 7.99, 0.0], [0.0, 0.0, 11.253]], "symbols": ["Ge", "Si", "Ge", "Ge", "Ge", "Ge", "Ge", "Ge", "Ge", "Ge", "Ge", "Ge", "Ge", "Ge", "Ge", "Ge", "Ge", "Ge", "Ge", "Ge", "Ge", "Ge", "Ge", "Si", "Ge", "Ge", "Ge", "Ge", "Ge", "Ge", "Ge", "Ge"], "positions_A": [[0.028, 0.001, 0.727], [2.002, 0.004, 2.103], [1.998, 1.969, 3.493], [0.005, 1.994, 4.917], [0.0, 0.005, 6.336], [2.002, 0.005, 7.743], [2.026, 1.998, 9.167], [0.004, 1.993, 10.556], [0.0, 3.995, 0.703], [2.002, 3.991, 2.103], [2.003, 6.021, 3.486], [0.005, 5.997, 4.917], [0.004, 3.991, 6.33], [2.002, 3.99, 7.743], [1.998, 5.993, 9.143], [0.004, 5.998, 10.556], [3.967, 0.028, 0.703], [5.988, 0.004, 2.104], [5.993, 1.997, 3.517], [3.99, 1.993, 4.917], [3.995, 0.0, 6.33], [5.989, 0.005, 7.743], [5.965, 1.993, 9.173], [3.991, 1.993, 10.557], [3.994, 3.968, 0.68], [5.988, 3.991, 2.104], [5.989, 5.993, 3.511], [3.991, 5.997, 4.917], [3.991, 3.995, 6.324], [5.988, 3.99, 7.743], [5.992, 5.997, 9.149], [3.991, 5.997, 10.556]]}}, "second_layer": {"material": "Si0.5Ge0.5", "cell": "one special quasirandom structure of 32 atoms", "unstrained_a_by_Vegards_law_A": 5.541, "mean_strain_in_plane_percent": 1.97, "strain_along_growth_axis_percent": -1.7, "mean_tensile_stress_in_plane_GPa": 3.3, "mean_bond_lengths_A": {"Ge–Ge": 2.46, "Si–Ge": 2.417, "Si–Si": 2.378}, "band_gap_eV": {"HSE06": 0.687, "HSE06 with spin–orbit coupling": 0.668}, "HSE06_valleys_above_conduction_edge_eV": {"Δ": [0.37, 0.37, 0.0], "X": [0.49, 0.49, 0.16], "L": [0.5, 0.5, 0.49, 0.49], "Γ": [1.38]}, "splitting_of_top_two_valence_bands_from_its_parents_under_this_strain_eV": 0.217, "small_cells_own_highest_level_above_the_valence_edge_eV": -0.006, "structure_before_relaxing": {"cell_A": [[7.99, 0.0, 0.0], [0.0, 7.99, 0.0], [0.0, 0.0, 10.881]], "symbols": ["Ge", "Si", "Ge", "Ge", "Ge", "Ge", "Si", "Ge", "Si", "Si", "Si", "Ge", "Si", "Ge", "Ge", "Ge", "Ge", "Si", "Si", "Si", "Ge", "Ge", "Ge", "Si", "Si", "Si", "Ge", "Si", "Si", "Ge", "Si", "Si"], "positions_A": [[0.0, 0.0, 0.68], [1.998, 0.0, 2.04], [1.998, 1.998, 3.4], [0.0, 1.998, 4.76], [0.0, 0.0, 6.121], [1.998, 0.0, 7.481], [1.998, 1.998, 8.841], [0.0, 1.998, 10.201], [0.0, 3.995, 0.68], [1.998, 3.995, 2.04], [1.998, 5.993, 3.4], [0.0, 5.993, 4.76], [0.0, 3.995, 6.121], [1.998, 3.995, 7.481], [1.998, 5.993, 8.841], [0.0, 5.993, 10.201], [3.995, 0.0, 0.68], [5.993, 0.0, 2.04], [5.993, 1.998, 3.4], [3.995, 1.998, 4.76], [3.995, 0.0, 6.121], [5.993, 0.0, 7.481], [5.993, 1.998, 8.841], [3.995, 1.998, 10.201], [3.995, 3.995, 0.68], [5.993, 3.995, 2.04], [5.993, 5.993, 3.4], [3.995, 5.993, 4.76], [3.995, 3.995, 6.121], [5.993, 3.995, 7.481], [5.993, 5.993, 8.841], [3.995, 5.993, 10.201]]}, "structure_after_relaxing": {"cell_A": [[7.99, 0.0, 0.0], [0.0, 7.99, 0.0], [0.0, 0.0, 10.894]], "symbols": ["Ge", "Si", "Ge", "Ge", "Ge", "Ge", "Si", "Ge", "Si", "Si", "Si", "Ge", "Si", "Ge", "Ge", "Ge", "Ge", "Si", "Si", "Si", "Ge", "Ge", "Ge", "Si", "Si", "Si", "Ge", "Si", "Si", "Ge", "Si", "Si"], "positions_A": [[0.0, 0.0, 0.74], [2.014, -0.028, 2.07], [2.028, 2.013, 3.378], [-0.031, 2.029, 4.745], [0.0, -0.0, 6.132], [2.016, 0.031, 7.519], [2.029, 2.015, 8.878], [0.031, 2.028, 10.237], [-0.0, 3.995, 0.733], [2.012, 4.024, 2.015], [2.029, 5.978, 3.378], [0.031, 5.961, 4.745], [0.0, 3.995, 6.128], [2.013, 3.964, 7.46], [2.028, 5.976, 8.878], [-0.031, 5.962, 10.237], [3.995, -0.0, 0.68], [5.976, 0.028, 2.07], [5.962, 2.013, 3.378], [4.023, 2.028, 4.743], [3.995, -0.0, 6.072], [5.975, -0.031, 7.519], [5.962, 2.015, 8.878], [3.966, 2.028, 10.234], [3.995, 3.995, 0.679], [5.978, 3.966, 2.015], [5.962, 5.977, 3.378], [3.967, 5.962, 4.743], [3.995, 3.995, 6.073], [5.977, 4.026, 7.46], [5.962, 5.976, 8.878], [4.024, 5.962, 10.234]]}}, "superlattice_before_relaxing": {"cell_A": [[7.99, 0.0, 0.0], [0.0, 7.99, 0.0], [0.0, 0.0, 33.221]], "symbols": ["Ge", "Si", "Ge", "Ge", "Ge", "Ge", "Ge", "Ge", "Ge", "Ge", "Ge", "Ge", "Ge", "Ge", "Ge", "Ge", "Ge", "Ge", "Ge", "Ge", "Ge", "Ge", "Ge", "Si", "Ge", "Ge", "Ge", "Ge", "Ge", "Ge", "Ge", "Ge", "Ge", "Si", "Ge", "Ge", "Ge", "Ge", "Ge", "Ge", "Ge", "Ge", "Ge", "Ge", "Ge", "Ge", "Ge", "Ge", "Ge", "Si", "Ge", "Ge", "Ge", "Ge", "Si", "Ge", "Si", "Si", "Si", "Ge", "Si", "Ge", "Ge", "Ge", "Ge", "Si", "Si", "Si", "Ge", "Ge", "Ge", "Si", "Si", "Si", "Ge", "Si", "Si", "Ge", "Si", "Si", "Ge", "Si", "Ge", "Ge", "Si", "Si", "Si", "Ge", "Ge", "Si", "Si", "Si", "Si", "Si", "Ge", "Si"], "positions_A": [[0.028, 0.001, 0.727], [2.002, 0.004, 2.103], [1.998, 1.969, 3.493], [0.005, 1.994, 4.917], [0.0, 0.005, 6.336], [2.002, 0.005, 7.743], [2.026, 1.998, 9.167], [0.004, 1.993, 10.556], [0.0, 3.995, 0.703], [2.002, 3.991, 2.103], [2.003, 6.021, 3.486], [0.005, 5.997, 4.917], [0.004, 3.991, 6.33], [2.002, 3.99, 7.743], [1.998, 5.993, 9.143], [0.004, 5.998, 10.556], [3.967, 0.028, 0.703], [5.988, 0.004, 2.104], [5.993, 1.997, 3.517], [3.99, 1.993, 4.917], [3.995, 0.0, 6.33], [5.989, 0.005, 7.743], [5.965, 1.993, 9.173], [3.991, 1.993, 10.557], [3.994, 3.968, 0.68], [5.988, 3.991, 2.104], [5.989, 5.993, 3.511], [3.991, 5.997, 4.917], [3.991, 3.995, 6.324], [5.988, 3.99, 7.743], [5.992, 5.997, 9.149], [3.991, 5.997, 10.556], [0.028, 0.001, 11.98], [2.002, 0.004, 13.356], [1.998, 1.969, 14.746], [0.005, 1.994, 16.17], [0.0, 3.995, 11.956], [2.002, 3.991, 13.356], [2.003, 6.021, 14.739], [0.005, 5.997, 16.17], [3.967, 0.028, 11.956], [5.988, 0.004, 13.356], [5.993, 1.997, 14.77], [3.99, 1.993, 16.169], [3.994, 3.968, 11.933], [5.988, 3.991, 13.356], [5.989, 5.993, 14.764], [3.991, 5.997, 16.169], [0.0, 0.0, 17.619], [2.014, 7.962, 18.949], [2.028, 2.013, 20.257], [7.959, 2.029, 21.625], [0.0, 7.99, 23.012], [2.016, 0.031, 24.399], [2.029, 2.015, 25.757], [0.031, 2.028, 27.116], [0.0, 3.995, 17.612], [2.012, 4.024, 18.895], [2.029, 5.978, 20.257], [0.031, 5.961, 21.625], [0.0, 3.995, 23.008], [2.013, 3.964, 24.339], [2.028, 5.976, 25.757], [7.959, 5.962, 27.116], [3.995, 7.99, 17.559], [5.976, 0.028, 18.949], [5.962, 2.013, 20.257], [4.023, 2.028, 21.622], [3.995, 0.0, 22.951], [5.975, 7.96, 24.399], [5.962, 2.015, 25.757], [3.966, 2.028, 27.113], [3.995, 3.995, 17.558], [5.978, 3.966, 18.895], [5.962, 5.977, 20.257], [3.967, 5.962, 21.622], [3.995, 3.995, 22.953], [5.977, 4.026, 24.339], [5.962, 5.976, 25.757], [4.024, 5.962, 27.113], [0.0, 0.0, 28.513], [2.014, 7.962, 29.844], [2.028, 2.013, 31.151], [7.959, 2.029, 32.519], [0.0, 3.995, 28.506], [2.012, 4.024, 29.789], [2.029, 5.978, 31.151], [0.031, 5.961, 32.519], [3.995, 7.99, 28.453], [5.976, 0.028, 29.844], [5.962, 2.013, 31.151], [4.023, 2.028, 32.516], [3.995, 3.995, 28.452], [5.978, 3.966, 29.789], [5.962, 5.977, 31.151], [3.967, 5.962, 32.516]]}, "superlattice_after_relaxing": {"cell_A": [[7.99, 0.0, 0.0], [0.0, 7.99, 0.0], [0.0, 0.0, 33.221]], "symbols": ["Ge", "Si", "Ge", "Ge", "Ge", "Ge", "Ge", "Ge", "Ge", "Ge", "Ge", "Ge", "Ge", "Ge", "Ge", "Ge", "Ge", "Ge", "Ge", "Ge", "Ge", "Ge", "Ge", "Si", "Ge", "Ge", "Ge", "Ge", "Ge", "Ge", "Ge", "Ge", "Ge", "Si", "Ge", "Ge", "Ge", "Ge", "Ge", "Ge", "Ge", "Ge", "Ge", "Ge", "Ge", "Ge", "Ge", "Ge", "Ge", "Si", "Ge", "Ge", "Ge", "Ge", "Si", "Ge", "Si", "Si", "Si", "Ge", "Si", "Ge", "Ge", "Ge", "Ge", "Si", "Si", "Si", "Ge", "Ge", "Ge", "Si", "Si", "Si", "Ge", "Si", "Si", "Ge", "Si", "Si", "Ge", "Si", "Ge", "Ge", "Si", "Si", "Si", "Ge", "Ge", "Si", "Si", "Si", "Si", "Si", "Ge", "Si"], "positions_A": [[0.028, -0.0, 0.715], [2.005, 0.005, 2.088], [2.003, 1.968, 3.483], [0.002, 1.993, 4.901], [-0.0, 0.008, 6.332], [2.002, 0.006, 7.743], [2.026, 1.996, 9.172], [0.005, 1.991, 10.563], [0.001, 3.996, 0.7], [2.006, 3.99, 2.094], [2.001, 6.022, 3.477], [0.007, 5.998, 4.915], [0.004, 3.988, 6.325], [2.002, 3.989, 7.744], [1.998, 5.994, 9.146], [0.004, 5.999, 10.563], [3.965, -0.001, 0.673], [5.984, -0.007, 2.087], [5.987, 1.996, 3.495], [3.993, 1.992, 4.911], [3.995, 0.001, 6.328], [5.989, 0.005, 7.743], [5.965, 1.991, 9.178], [3.991, 1.991, 10.564], [3.993, 3.996, 0.659], [5.984, 4.003, 2.093], [5.989, 5.995, 3.512], [3.988, 5.998, 4.913], [3.99, 3.994, 6.321], [5.988, 3.989, 7.745], [5.992, 5.998, 9.152], [3.992, 5.999, 10.564], [0.028, 0.001, 11.995], [2.001, 0.003, 13.376], [1.995, 1.975, 14.758], [0.013, 2.018, 16.2], [0.0, 3.994, 11.961], [2.001, 3.992, 13.362], [2.003, 6.014, 14.757], [0.001, 5.972, 16.185], [3.967, 0.029, 11.973], [5.989, 0.008, 13.379], [5.996, 2.004, 14.795], [3.983, 2.018, 16.188], [3.995, 3.966, 11.939], [5.989, 3.987, 13.363], [5.988, 5.986, 14.772], [3.995, 5.972, 16.186], [0.001, -0.004, 17.602], [2.005, 7.966, 18.95], [2.022, 2.015, 20.256], [7.956, 2.031, 21.624], [-0.001, 7.991, 23.01], [2.017, 0.032, 24.398], [2.03, 2.017, 25.758], [0.031, 2.032, 27.119], [0.007, 3.998, 17.573], [2.004, 4.02, 18.885], [2.023, 5.976, 20.248], [0.033, 5.959, 21.625], [-0.0, 3.995, 23.007], [2.015, 3.962, 24.335], [2.029, 5.973, 25.757], [7.957, 5.958, 27.119], [3.995, 7.99, 17.589], [5.986, 0.022, 18.948], [5.968, 2.017, 20.241], [4.027, 2.03, 21.607], [3.996, 0.001, 22.943], [5.974, 7.959, 24.398], [5.962, 2.017, 25.756], [3.967, 2.032, 27.115], [3.988, 3.996, 17.562], [5.986, 3.973, 18.873], [5.968, 5.973, 20.254], [3.965, 5.96, 21.61], [3.996, 3.995, 22.944], [5.976, 4.028, 24.335], [5.961, 5.974, 25.757], [4.025, 5.959, 27.115], [-0.001, 0.0, 28.509], [2.017, 7.96, 29.833], [2.031, 2.005, 31.144], [7.97, 1.997, 32.513], [-0.003, 3.995, 28.519], [2.014, 4.027, 29.797], [2.032, 5.987, 31.153], [0.031, 5.994, 32.511], [3.996, 7.991, 28.446], [5.973, 0.031, 29.835], [5.958, 1.998, 31.165], [4.012, 1.998, 32.524], [3.998, 3.995, 28.461], [5.976, 3.964, 29.81], [5.958, 5.993, 31.155], [3.967, 5.993, 32.523]]}, "run_times": ["r²SCAN+rVV10 relaxation of a strained layer in VASP, 2 runs (32 atoms): 1,088 to 2,108 s each on 16 vCPUs (AMD EPYC, Intel Xeon).", "r²SCAN and HSE06 levels of a strained layer in VASP, 2 runs (32 atoms): 1,509 to 4,046 s each on 16 vCPUs (AMD EPYC).", "r²SCAN levels of a strained layer, without and with spin–orbit coupling, in VASP, 2 runs (32 atoms): 474 to 776 s each on 16 vCPUs (AMD EPYC, Intel Xeon).", "r²SCAN relaxation of the superlattice in VASP (96 atoms): 892 s on 60 vCPUs (AMD EPYC)."]}